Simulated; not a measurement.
{"formula": "BaPr2CuO5", "space_group": "P4/mbm", "property": "magnetic ordering temperature, exchange couplings and magnons", "method": {"name": "r²SCAN+U (U = 3 eV on Cu) fit to collinear orders' energies, with a classical Monte Carlo", "program": "Our DFT code and UppASD 6.0.2", "known_error": "Our tests had too few crystals with such spins to give its error."}, "notes": ["These values belong to the calculated collinear order, which may well not be the real one, and another order would have others.", "The couplings are from the energies of collinear orders, with the relaxed crystal held. 14 runs were made, in cells of up to 36 atoms. The k-meshes have 16 to 36 points.", "Without a U, this fit gave KCuF₃ five times its measured temperature, so with spins on Cu its temperatures may be far too high.", "The Curie–Weiss temperature is much rougher than an ordering temperature, and can have the wrong sign where couplings compete.", "A coupling's neighbours are the number of such pairs that an atom of its first site has, on average.", "With the same couplings, quantum spins S would have mean-field and Curie–Weiss temperatures (S + 1)/S times as large as these classical ones.", "With a U the couplings and magnons may still be too strong. Classical spins order too low, which can hide that in the temperature.", "The remaining notes are on the crystal's structure and ground state.", "Pr is calculated as trivalent, with its 4f electrons held in the core, so their moment and levels are left out. Its PAW file is pslibrary's, regenerated with an added f projector that was set by agreement with VASP.", "Pr's filled 4f level can really lie above the anions' bands, and narrow the gap greatly.", "In our tests on ten oxides and oxychlorides of divalent Cu, the gap in r²SCAN with a U missed measured ones by 0.4 eV on average, and was from 1.0 too narrow to 0.4 too wide.", "r²SCAN+U can choose the wrong magnetic order, or give one to a crystal that really has none."], "caution": "Some of these results are doubtful; see the notes after them.", "values": {"curie_temperature_without_4f_moments_K": null, "mean_field_temperature_without_4f_moments_K": null, "curie_weiss_temperature_without_4f_moments_K": 4.6, "model_keeps_the_order": null, "magnon_bandwidth_meV": null, "mean_spins_with_what_they_induce_μB": {"Cu": 1.0}, "chief_couplings": [{"pair": "Cu–Cu", "distance_Å": 4.79, "neighbours": 4, "J_meV": -0.03}, {"pair": "Cu–Cu", "distance_Å": 5.86, "neighbours": 2, "J_meV": 0.06}, {"pair": "Cu–Cu", "distance_Å": 7.57, "neighbours": 8, "J_meV": 0.15}]}, "structure": {"cell": {"a": 6.776, "c": 5.857}, "sites": [["Ba", "2a", 0, 0, 0], ["Pr", "4h", 0.1722, 0.6722, 0.5], ["Cu", "2d", 0, 0.5, 0], ["O", "2b", 0, 0, 0.5], ["O", "8k", 0.3612, 0.8612, 0.2398]], "relaxed_in": "r²SCAN+U (U = 3 eV on Cu)", "starting_structure": "a calculated one from the Materials Project"}, "ground_state": {"method": "r²SCAN+U", "program": "our DFT code", "energy_above_hull_meV_per_atom": 0, "magnetic_order_without_4f_moments": "ferromagnetic", "kind_of_order_is_decided_in_this_method": false}, "notes_on_the_results": {"notes": ["They are fitted to E = −Σ J e·e over pairs of unit vectors, so a positive J favours parallel spins. There are 5 couplings, out to 9.0 Å, which take in those of longer bonds. Of the couplings, 2 are too small to tell from none, and taken as none. The fit misses the energies by 0.04 meV per spin, where those energies span 1.3 meV per spin. So large a misfit could hide weak couplings that matter, so the results are rough. The 4f spins of Pr are left out, since those electrons are held in the core. So these results are for the other spins alone. In the real crystal the 4f spins couple to those, which can change the order, its temperature and its magnons, most where the other spins' own couplings are weak.", "All of one atom's couplings add up to: Cu +1.18 meV.", "Cooled in UppASD, the model ends in another collinear order, 0.01 meV per spin below this order. That gain is 1.0% of the cooled state's energy. In that state the Cu–Cu pairs at 4.79 Å that are parallel in this order have a mean cosine of −1.00, and the Cu–Cu pairs at 5.86 Å that are parallel in this order have a mean cosine of −1.00. The gain is under twice what the fit misses its own energies by, so it doesn't show which state is really lower.", "In a classical Monte Carlo (UppASD) the cooled state orders at 3.6 K, against 4.6 K in mean field. Since that state isn't the collinear order that was calculated, neither of its temperatures is given as a value.", "The remaining notes are on the crystal's structure and ground state.", "The magnetic order is undecided, since the lowest states are too close to rank with confidence.", "The gap depends on the order: in r²SCAN+U and on the same k-points, another state, with opposed spins and no net moment, has a gap that is 0.13 eV wider."]}, "run_times": {"this_property": ["Our DFT code, r²SCAN+U single point, 14 runs (spin-polarised): from 19 s (18 atoms, 36 k-points) to 87 s (36 atoms, 18 k-points) on 4 vCPUs (AMD EPYC), summing to 11 min.", "UppASD, classical Heisenberg Monte Carlo temperature scan with the model's ground state (2 spins and 14 couplings per cell, supercells of some thousands of spins): 20 s on 16 vCPUs (Intel Xeon).", "Together these used 50 vCPU-minutes."]}}